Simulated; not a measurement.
{"formula": "TaCo2Rh", "space_group": "P4/mmm", "property": "electric field gradients and quadrupole couplings", "method": {"name": "r²SCAN", "program": "dft", "known_error": "In our tests on 74 crystals, none a known magnet or with a U, 83 quadrupole couplings lay typically 10% from the measured ones, but small ones can be far off, and in four salts with nearly degenerate d orbitals Fe's Mössbauer splittings were mostly 1.6 to 3 times too large."}, "notes": ["The gradients are for atoms at rest. Vzz is the tensor's principal value of largest size. A coupling is the size of eQVzz/h, for the isotope's tabulated quadrupole moment Q (Stone, IAEA, INDC(NDS)-0833, 2021).", "Spin–orbit coupling is left out, which can move the gradients at and beside Ta. In our tests it moved some heavy elements' by next to nothing, and Bi's in Bi₂Se₃ by over half.", "The gradients are those of the magnetic state, whose order, uneven filling of the orbitals or slight distortion can give a site a gradient or an asymmetry that the structure's symmetry forbids. Where it makes a site's atoms differ, the largest is given. An NQR line leaves out the hyperfine field of that order, which would split it.", "The remaining notes are on the crystal's structure and ground state.", "r²SCAN puts the magnetic metals Cr, Fe and Co too low in energy beside many of their compounds, so one that has been made can seem unstable, most of all where that element is among its competing phases.", "r²SCAN can give a metal moments that are too large, or that the real one lacks, and can choose the wrong order."], "caution": "Some of these results are doubtful; see the notes after them.", "values": {"sites": {"Ta": {"Vzz_1e21_V_per_m2": 2.18, "asymmetry": 0.0, "isotope": "181Ta", "quadrupole_coupling_size_MHz": 167, "highest_NQR_line_MHz": 35.9}, "Co": {"Vzz_1e21_V_per_m2": 4.42, "asymmetry": 0.39, "Vzz_axis": "at right angles to c", "isotope": "59Co", "quadrupole_coupling_size_MHz": 44.8, "highest_NQR_line_MHz": 9.46}, "Rh": {"Vzz_1e21_V_per_m2": -6.66, "asymmetry": 0.0}}}, "structure": {"cell": {"a": 3.701, "c": 3.782}, "sites": [["Ta", "1a", 0, 0, 0], ["Co", "2e", 0, 0.5, 0.5], ["Rh", "1c", 0.5, 0.5, 0]], "relaxed_in": "r²SCAN", "starting_structure": "a calculated one from the Alexandria database"}, "ground_state": {"method": "r²SCAN", "program": "dft", "energy_above_hull_meV_per_atom": 27, "magnetic_order": "ferromagnetic"}, "notes_on_the_results": {"notes": ["By Löwdin's projections, Co's d orbitals hold 7.82 electrons, and dxy + dx²−y² − (dxz + dyz)/2 − dz² is +0.09, with z along the axis of Vzz. These counts move charge from anions to cations, so they compare only between sites with like neighbours, and to about 0.03 electron. A positive imbalance makes Vzz more positive, but uneven p orbitals, which aren't counted, often outweigh it.", "At Ta and Rh, a coarser mesh of k-points may change the gradient by up to a quarter, or by 0.04 × 10²¹ V/m² where it is small."]}, "run_times": {"this_property": ["r²SCAN single point with electric field gradients, 2 runs (4 atoms, spin-polarised): 40 s (7,260 k-points) and 1.7 min (18,900 k-points) on 16 vCPUs (AMD EPYC).", "r²SCAN single point (4 atoms, 3,888 k-points, spin-polarised): 96 s on 4 vCPUs (AMD EPYC).", "Together these used 44 vCPU-minutes."]}}